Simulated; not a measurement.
{"material": "A free film of wurtzite (P6₃mc) ZnO with (10-10) faces, 6 layers of cations thick, in a 2×1 cell, at its crystal's own lattice, with 2 × (O replaced by 2 F) on each face of the cell", "series": ["A free film of wurtzite (P6₃mc) ZnO with (10-10) faces, 6 layers of cations thick, in a 2×1 cell, at its crystal's own lattice, with both faces ended alike. What changes is the ending.", "A free film of wurtzite (P6₃mc) ZnO with (10-10) faces, 6 layers of cations thick, in a 2×1 cell, at its crystal's own lattice, with n × (O replaced by 2 F) on each face of the cell. What changes is the number n."], "method": "Plane-wave PAW DFT in VASP 6.6.1, with static nuclei and a 600 eV cutoff, on a neutral periodic film of Zn24O20F8 with 14 Å of vacuum and a dipole correction. It was cut from the crystal's r²SCAN+rVV10 structure (indexed on a cell of 3.231, 3.231 and 5.200 Å at 90.0°, 90.0° and 120.0°), with a face of 6.461 × 5.200 Å at 90.0°. Energies are on a 3×2 k-mesh that is shifted off Γ. Levels are on a 3×4 one with Γ, which can miss a band's edge, and so are HSE06's energies, as differences from r²SCAN+rVV10's. One-shot HSE06 is HSE06's energy and levels on r²SCAN+rVV10's orbitals, without self-consistency. There is no vibrational energy, substrate or electrode. The learned potential PET-MAD, with an electrostatic term of ours, relaxed 692 arrangements of a face on 2 cuts of the crystal, with the inside held, and then 54 whole films. With its steps, r²SCAN+rVV10 relaxed 4 structures, and this is the lowest that keeps the phase. The others ended +1.48, +1.50 and +1.50 eV from it. No larger cell was searched, and no other phase unless the film fell into it. Its cations were cut only as they can be in the face's smallest cell. Every atom was free, with no symmetry. The other functionals' values are single points on that structure and on its crystal's. By our own marks, a film keeps its phase if at most a twentieth of its middle layers' bonds break, as few are new, and as vectors they lie within 0.28 Å of the crystal's on average. A bond that moves by over 1.2 Å counts as broken.", "known_errors": ["We have no measured energy for this sort of ending.", "The crystals' ionisation energies in HSE06, one-shot or self-consistent, against 9 from photoemission on oxides and GaN: 7% off on average (our mark is 10%), and 3 are too large in size; the changes between them are 71% off (mark 50%), and 24 of 27 go the right way. This missed our marks.", "A search with twice the effort, from another seed, found a lower form, by over 0.02 J/m², in 3 of 34 films with an ending or moved ions that keep their phase. The largest gain was 0.09 J/m², or 8% of their mean surface energy.", "The records give the forms so found, but a film with no such start may have missed as much.", "In PBEsol, Quantum ESPRESSO's energies for each area differ from VASP's by 1.1% on average, in 82 of our bare films.", "On average over the 27 of our bare ZnO films that had both, one-shot HSE06 differs from self-consistent HSE06 by 0.4% in the energy for each area, +0.32 eV (+5.0%) in the ionisation energy and +0.09 eV (+3.4%) in the gap."], "thickness_at_the_crystal's_density_nm": 1.68, "r²SCAN+rVV10_phase": "Of the 48 bonds that its middle has as cut, it has broken 0, and it has made 0 new. As vectors they lie 0.01 Å from the crystal's. The coordination there is 4.0. So it keeps its phase.", "energies": {"about": "The film's energy over that of its crystal and the gases, for the area of its two faces, so it's their mean. The cell takes up 8 HF and gives off 4 H2O, as free molecules at 0 K.", "surface_energy_J_per_m2": {"r²SCAN+rVV10": -0.507, "r²SCAN": -0.657, "PBEsol": -0.457, "LDA": -0.472, "one-shot HSE06": -0.705}, "the_compound's_usual_phase": "wurtzite (P6₃mc)", "the_film's_energy_over_that_phase's_crystal_and_the_gases_meV_per_cation": {"r²SCAN+rVV10": -88.7, "r²SCAN": -114.8, "PBEsol": -79.9, "LDA": -82.5, "one-shot HSE06": -123.2}, "coverage": "5.95 × (O replaced by 2 F) per nm²", "energy_of_the_change_from_the_bare_film_eV": {"for": "each (O replaced by 2 F)", "r²SCAN+rVV10": -1.887, "r²SCAN": -1.86, "PBEsol": -1.528, "LDA": -1.684, "one-shot HSE06": -1.797, "methods_agree_on_the_sign": "yes"}}, "r²SCAN+rVV10_stress": {"about": "The film's stress beyond its crystal's, as the mean of its two faces. It's positive where a face would shrink, and x is along the cell's first axis.", "surface_stress_N_per_m": {"xx": -0.33, "yy": 0.18, "xy": 0.0}}, "r²SCAN+rVV10_polarisation": {"cations'_mean_shift_against_the_anions_along_x_y_and_the_normal_A": {"in_the_crystal": [0.0, 0.624, 0.0], "in_the_film's_middle": [0.0, 0.625, 0.001]}, "about_that_shift": "The film's is the crystal's, plus the mean change in each middle cation's offset from the centre of the 5 anions that are its nearest in the unstrained crystal.", "that_shift_in_the_middle_along_the_crystal's_as_percent_of_it": 100}, "levels_eV": {"the_top's_vacuum_over_the_bottom's": {"r²SCAN+rVV10": -0.01, "r²SCAN": -0.01, "PBEsol": -0.01, "LDA": -0.01}, "about_the_edges": "Against the vacuum beside each face. The film's own edges are its last filled and first empty levels, wherever in the film they lie. The crystal's edges are those of the bulk, placed by the mean potential at the middle layers' cations, so they leave out surface states and confinement.", "the_film's_own_edges": {"r²SCAN+rVV10": {"top": {"ionisation_energy": 7.64, "electron_affinity": 6.12}, "bottom": {"ionisation_energy": 7.65, "electron_affinity": 6.12}, "gap": 1.53}, "one-shot HSE06": {"top": {"ionisation_energy": 8.71, "electron_affinity": 5.81}, "bottom": {"ionisation_energy": 8.72, "electron_affinity": 5.82}, "gap": 2.9}}, "the_crystal's_edges": {"r²SCAN+rVV10": {"top": {"ionisation_energy": 7.61, "electron_affinity": 6.42}, "bottom": {"ionisation_energy": 7.62, "electron_affinity": 6.43}, "gap": 1.19}, "one-shot HSE06": {"top": {"ionisation_energy": 8.67, "electron_affinity": 6.09}, "bottom": {"ionisation_energy": 8.68, "electron_affinity": 6.1}, "gap": 2.58}}, "change_in_the_crystal's_ionisation_energy_from_the_bare_film_as_the_faces'_mean": {"r²SCAN+rVV10": 1.35, "one-shot HSE06": 1.35, "methods_agree_on_the_sign": "yes"}}, "r²SCAN+rVV10_structure": {"about": "Coordinations are Hoppe's effective ones, with their weighted bond lengths. An anion's charge is Bader's, with its hydrogens'. A face's anions are those down to 1.2 Å under its outer layer of cations.", "space_group_within_0.05_A": "Pmn2_1", "its_cut_leaves_two_like_faces": true, "the_crystal": {"coordination": 4.0, "bond_A": 1.969, "bader_charge_e": 1.27, "anions": ["4 O on 4 cations at 1.97 Å, -1.27 e"]}, "layers_of_cations_from_the_top": {"coordination": [4.0, 4.0, 4.0, 4.0, 4.0, 4.0], "bond_A": [1.933, 1.97, 1.97, 1.97, 1.97, 1.933], "bader_charge_e": [1.37, 1.27, 1.27, 1.27, 1.27, 1.37]}, "each_face's_anions_and_any_foreign_ones_inside": {"top": ["4 F on 2 cations at 1.91 Å, -0.74 e", "2 O on 4 cations at 1.97 Å, -1.26 e"], "bottom": ["4 F on 2 cations at 1.91 Å, -0.74 e", "2 O on 4 cations at 1.97 Å, -1.26 e"]}, "cell_A": [[6.461, 0.0, 0.0], [0.0, 5.2, 0.0], [0.0, 0.0, 31.7]], "fractional_positions": {"F": "0.2491 0.8908 0.7784; 0.7491 0.8909 0.7784; 0.4999 0.3587 0.7452; 0.9999 0.3587 0.7452; 0.7488 0.8597 0.2549; 0.2488 0.8597 0.2549; 0.4989 0.3919 0.2216; 0.9989 0.3921 0.2216", "Zn": "0.4990 0.9893 0.7520; 0.9991 0.9893 0.7520; 0.4998 0.5058 0.6895; 0.9998 0.5058 0.6895; 0.7497 0.0025 0.6628; 0.2497 0.0025 0.6628; 0.7501 0.5027 0.6024; 0.2501 0.5027 0.6024; 0.0001 0.0026 0.5741; 0.5001 0.0026 0.5741; 0.5003 0.5042 0.5143; 0.0003 0.5042 0.5143; 0.2503 0.0046 0.4857; 0.7503 0.0046 0.4857; 0.2504 0.5045 0.4259; 0.7504 0.5045 0.4259; 0.0004 0.0047 0.3976; 0.5004 0.0047 0.3976; 0.5000 0.5038 0.3372; 0.0000 0.5038 0.3372; 0.7502 0.0067 0.3105; 0.2502 0.0067 0.3105; 0.7488 0.4903 0.2480; 0.2488 0.4903 0.2480", "O": "0.9997 0.8808 0.6924; 0.4997 0.8808 0.6924; 0.7498 0.3810 0.6611; 0.2498 0.3810 0.6611; 0.7501 0.8827 0.6037; 0.2501 0.8826 0.6037; 0.0001 0.3826 0.5731; 0.5001 0.3826 0.5731; 0.5003 0.8840 0.5151; 0.0003 0.8840 0.5151; 0.2503 0.3844 0.4849; 0.7503 0.3844 0.4849; 0.2504 0.8842 0.4269; 0.7504 0.8842 0.4269; 0.5004 0.3845 0.3964; 0.0004 0.3845 0.3964; 0.5001 0.8824 0.3390; 0.0001 0.8824 0.3390; 0.7500 0.3819 0.3076; 0.2500 0.3819 0.3076"}}, "notes_on_the_results": {"doubts": ["It lies on another cut of the crystal than the one that breaks the fewest bonds, on which it ended higher or left its phase. Its cut leaves part of a rumpled layer on each face, so each of its layers here joins parts of two. Like films may lie on either cut, and a difference between them can be mainly due to that.", "The bare film that its change counts from lies on another cut of the crystal, so that change includes rearranging the film from one cut to the other."]}, "run_times": ["a crystal's r²SCAN+rVV10 relaxation in VASP, with steps from PET-MAD (4 atoms): 283 s on 8 vCPUs (AMD EPYC).", "a search of the faces with the learned potential PET-MAD, 7 runs (24 to 52 atoms): 80 to 250 s each on 16 vCPUs (AMD EPYC, Intel Xeon).", "a film's r²SCAN+rVV10 relaxation in VASP, with steps from PET-MAD, 2 runs (24 atoms): 346 to 435 s each on 16 vCPUs (Intel Xeon).", "a film's r²SCAN+rVV10 relaxation in VASP, with steps from PET-MAD, 4 runs (52 atoms): 988 to 1,983 s each on 32 vCPUs (AMD EPYC, Intel Xeon).", "relaxations with the learned potential PET-MAD, 3 runs (24 to 52 atoms): 14 to 23 s each on 8 vCPUs (AMD EPYC).", "a film's single points in VASP, in r²SCAN+rVV10, r²SCAN, PBEsol and the LDA, with Bader's charges by critic2 (52 atoms): 2,038 s on 32 vCPUs (AMD EPYC).", "a film's one-shot HSE06 single point in VASP, after one in r²SCAN+rVV10 (52 atoms): 1,597 s on 32 vCPUs (AMD EPYC).", "a crystal's single points in VASP, in r²SCAN+rVV10, r²SCAN, PBEsol and the LDA, with Bader's charges by critic2, 3 runs (4 to 8 atoms): 141 to 281 s each on 8 vCPUs (AMD EPYC, Intel Xeon).", "a crystal's one-shot HSE06 single point in VASP, after one in r²SCAN+rVV10 (8 atoms): 327 s on 16 vCPUs (AMD EPYC).", "a crystal's one-shot HSE06 single point in VASP, after one in r²SCAN+rVV10, 2 runs (4 atoms): 348 to 370 s each on 8 vCPUs (AMD EPYC).", "a film's single points in VASP, in r²SCAN+rVV10, r²SCAN, PBEsol and the LDA, with Bader's charges by critic2 (24 atoms): 473 s on 16 vCPUs (AMD EPYC).", "a film's r²SCAN+rVV10 single point in VASP, as a triplet (24 atoms): 485 s on 16 vCPUs (Intel Xeon).", "a film's one-shot HSE06 single point in VASP, after one in r²SCAN+rVV10 (24 atoms): 803 s on 16 vCPUs (AMD EPYC).", "a molecule's r²SCAN+rVV10 relaxation in VASP, and its single points in the other functionals, 2 runs (2 to 3 atoms): 457 to 496 s each on 16 vCPUs (AMD EPYC)."]}